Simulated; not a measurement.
{"formula": "Tl5BiF8", "space_group": "R-3m", "property": "refractive index and optical absorption", "method": {"name": "r²SCAN with spin–orbit coupling, by independent particles, with the shift that would give HSE06's gap without the coupling, and without excitons, local fields or phonons", "program": "dft", "known_error": "In our tests it missed 15 measured gaps of compounds of Tl, Pb or Bi by 0.4 eV on average, mostly too low, and eight refractive indices were 4% too high."}, "notes": ["Each transition is smeared by 0.1 eV, which limits how well an onset is placed.", "In our tests on five halides of Tl or Pb, HSE06's gap with the coupling was 0.4 to 1.0 eV narrower than the measured one.", "The remaining notes are on the crystal's structure and ground state.", "Without spin–orbit coupling, the gap in r²SCAN of a compound of Pb, Bi or Po can be far wider than the real one, as it is in PbTe and Bi₂Te₃.", "With spin–orbit coupling a gap in r²SCAN is usually too narrow, so it needn't be nearer the real one than the gap without."], "values": {"refractive_index_at_long_wavelengths": 1.81, "electronic_permittivity": 3.29, "refractive_index_at_589_nm": 1.87, "refractive_index_at_589_nm_by_polarisation": {"across c": 1.87, "along c": 1.88}, "birefringence_at_long_wavelengths": 0.01, "birefringence_at_589_nm": 0.008, "abbe_number": 19, "onset_of_direct_absorption_at_1_per_μm_eV": 4.02, "onset_above_band_gap_eV": 0.03, "onset_of_direct_absorption_at_10_per_μm_eV": 4.55, "direct_absorption_at_589_nm_per_μm": 0, "efficiency_of_an_ideal_solar_cell_0.5_μm_thick_by_direct_absorption_percent": 0.0}, "structure": {"cell": {"a": 7.82, "c": 19.325}, "sites": [["Tl", "6c", 0, 0, 0.3703], ["Tl", "9d", 0.5, 0, 0.5], ["Bi", "3a", 0, 0, 0], ["F", "6c", 0, 0, 0.2452], ["F", "18h", 0.1364, 0.8636, 0.0688]], "relaxed_in": "r²SCAN", "starting_structure": "a calculated one from the Alexandria database"}, "ground_state": {"method": "r²SCAN", "program": "dft", "energy_above_hull_meV_per_atom": 85, "magnetic_order": "none"}, "notes_on_the_results": {"notes": ["Every transition is moved up by 0.70 eV, which without the coupling would make the least direct gap 4.37 eV, as in HSE06. The coupling narrows r²SCAN's least direct gap by 0.37 eV, to 3.29 eV, which the shift makes 3.99 eV. It narrows r²SCAN's band gap by 0.37 eV, and the same change turns the 4.37 eV in HSE06 into 3.99 eV.", "Some polarisation reaches 1 per μm at 4.00 eV, and at 4.18 eV all of them do, a spread of 0.19 eV. By axis, it is first reached at 4.00 eV across c and 4.18 eV along c.", "Up to 11 eV, the mean ε₂, smoothed by 0.1 eV, has peaks of 4.7 at 5.5 eV and 3.9 at 7.3 eV.", "Without the coupling, by the same functional and shift, absorption would reach 1 per μm at 4.37 eV, which is at its band gap of 4.37 eV; the spread between polarisations would be 0.12 eV; the index at 589 nm would be 1.84; the Abbe number would be 22.2; a film's efficiency would be 0.0%.", "The remaining notes are on the crystal's structure and ground state.", "The crystal's relaxation began in space group C2/m with 14 atoms in the primitive cell, and ended within 0.03 Å of the higher symmetry of space group R-3m."]}, "run_times": {"this_property": ["r²SCAN single point (14 atoms, 3×3×3 k-mesh): 10 s on 4 vCPUs (Intel Xeon).", "r²SCAN single point (14 atoms, 5×5×5 k-mesh): 11 s on 16 vCPUs (Intel Xeon).", "HSE06 single point with band energies (14 atoms, 16 k-points, bands at 3 k-points): 78 s on 16 vCPUs (Intel Xeon).", "r²SCAN+SOC single point with band energies (14 atoms, 3×3×3 k-mesh, with a search for the band edges over many further k-points): 22 s on 16 vCPUs (Intel Xeon).", "r²SCAN+SOC single point with independent-particle optics (14 atoms, 3×3×3 k-mesh, 9×9×9 k-mesh for the optics, 262 bands): 11 min on 16 vCPUs (Intel Xeon).", "r²SCAN single point with independent-particle optics (14 atoms, 3×3×3 k-mesh, 9×9×9 k-mesh for the optics, 131 bands): 67 s on 16 vCPUs (Intel Xeon).", "r²SCAN single point with independent-particle optics (14 atoms, 48 k-points, 131 bands, k·p interpolation between the k-points): 2.5 min on 4 vCPUs (Intel Xeon).", "Together these used 3.8 vCPU-hours."]}}